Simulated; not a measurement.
{"formula": "Hf2Co2Si", "space_group": "Cmmm", "property": "magnetic moments under pressure", "method": {"name": "r²SCAN, from cells of slightly less and more volume with the shape and atoms relaxed, at 0 K", "program": "dft", "known_error": "In our tests of r²SCAN on three strongly magnetic metals, the net moment's fall with pressure was within 12% of the measured one in two of them, but three times too small in YFe₂, and in 29 crystals whose d ln m/d ln V was 1 or more, another meta-GGA found no magnetic order in half, and typically differed by a factor of two in the rest."}, "notes": ["The values leave out spin–orbit coupling.", "The remaining notes are on the crystal's structure and ground state.", "r²SCAN puts the magnetic metals Cr, Fe and Co too low in energy beside many of their compounds, so one that has been made can seem unstable, most of all where that element is among its competing phases.", "r²SCAN can give a metal moments that are too large, or that the real one lacks, and can choose the wrong order."], "values": {"log_moment_slope_with_log_volume": 3.97, "hydrostatic_bulk_modulus_GPa": 131}, "structure": {"cell": {"a": 3.987, "b": 12.352, "c": 3.162}, "sites": [["Hf", "4i", 0, 0.1384, 0], ["Co", "4j", 0, 0.3173, 0.5], ["Si", "2c", 0.5, 0, 0.5]], "relaxed_in": "r²SCAN", "starting_structure": "a guess, made by putting other elements into a structure that a learned potential had relaxed, and scaling its cell"}, "ground_state": {"method": "r²SCAN", "program": "dft", "energy_above_hull_meV_per_atom": 261, "magnetic_order": "antiferromagnetic"}, "notes_on_the_results": {"notes": ["With 2% less and more volume (steps of 0.02 in ln V), and the shape and atoms relaxed, in the same magnetic order, the pressure changes by +2.68 and −2.55 GPa, which is a bulk modulus of 131 GPa. Each 1% of volume changes a by 0.43%, b by 0.21% and c by 0.36%.", "The integral of the spin density's size, which is 0.49 μB per atom, changes by −8.44% when squeezed and by +7.43% when stretched, so d ln m/d ln V is 3.97."]}, "run_times": {"this_property": ["r²SCAN relaxation in a fixed cell, 8 runs (10 atoms, 576 k-points, spin-polarised): from 19 s (2 steps) to 84 s (4 steps) on 16 vCPUs, summing to 5.2 min."]}}